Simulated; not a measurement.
{"formula": "WO3", "space_group": "Pbcn", "property": "point defect", "of": {"defect": "N on O's site", "site": ["O", "8d", 0.2181, 0.4948, 0.0122]}, "method": {"name": "HSE06 supercell at one k-point, with the atoms held where r²SCAN left them after a search in PBEsol, and corrected for its size", "program": "VASP 6.6.1, with our DFT code for the band gap and the permittivities, and pydefect 0.10.1 for the correction", "known_error": "Only two deep acceptors' levels were checked, which were 0.06 and 0.13 eV deeper than measured."}, "notes": ["Each charge's spin was chosen in PBEsol, at a k-point that splits degenerate levels, so a higher one may be the true one. Only the nearest neighbours are listed, so longer bonds may be left out.", "In such a compound of W, HSE06's gap may be too wide as well as too narrow, and the levels' depths err with it.", "The remaining notes are on the crystal's structure and ground state.", "A measured crystal that otherwise matches it is reported with a distortion to a lower symmetry, which the calculated one lacks.", "The gap in r²SCAN is typically 20 to 30% too narrow, by our tests."], "values": {"host_band_gap_eV": 2.88, "stable_charges": [1, -1], "transition_levels": [{"charges": "+1/-1", "above_valence_band_eV": 1.66, "below_conduction_band_eV": 1.22}]}, "structure": {"cell": {"a": 7.338, "b": 7.769, "c": 7.58}, "sites": [["W", "8d", 0.2482, 0.2181, 0.0279], ["O", "8d", 0.0004, 0.2206, 0.9655], ["O", "8d", 0.2144, 0.2424, 0.2594], ["O", "8d", 0.2181, 0.4948, 0.0122]], "relaxed_in": "r²SCAN", "starting_structure": "a calculated one from the Materials Project"}, "ground_state": {"method": "r²SCAN", "program": "our DFT code", "energy_above_hull_meV_per_atom": 0, "magnetic_order": "none"}, "notes_on_the_results": {"notes": ["Charges from +1 to −1 were calculated, in a supercell of 64 atoms whose images lie 10.5 Å apart. There, at one mean-value k-point, away from Γ, VASP relaxed ten defect structures with PBEsol, and then, with r²SCAN, the best at each charge that the defect held. A relaxation stops, often at its first step in the second functional, once it is predicted to gain under 4 meV more in the first or 8 meV in the second, and that gain is counted. One that runs out of steps may have up to 50 meV left. The size correction (after Kumagai and Oba) uses a static permittivity of 11 to over 200 by axis. Of three sites it is on the one that is lowest at a charge of −1, by 0.02 and 0.14 eV in PBEsol. Its other charges were started only there, and on another site its levels may differ.", "VASP then ran HSE06 on three of the defect's structures and on the perfect cell, with the atoms held. Those are the states that were stable in r²SCAN or might become so, and the hybrid hasn't tested any other charge. The valence-band top is the perfect cell's highest level, moved by r²SCAN's step from its k-point to the true top, and the gap of 2.9 eV is HSE06's by our DFT code. These values leave out spin–orbit coupling, which narrows the ground state's gap by 0.07 eV.", "As the Fermi level rises through the gap, the defect's charge goes from +1 to −1. (+1/−1) lies 1.66 eV above the valence-band top and 1.22 eV below the conduction-band bottom. It takes more than one electron at once (negative U), and there the charge 0 lies 0.25 eV higher.", "Counting from the valence-band top, the study from r²SCAN's energies, in the same gap, has (+1/−1) at 1.64 eV.", "At a charge of −1, it has 2 W at 1.73 to 2.09 Å, where O had 2 W at 1.76 to 2.16 Å. At a charge of +1, with two unpaired electrons and 68% of the atoms' spin on one N, it has 2 W at 2.08 to 2.19 Å, where O had 2 W at 1.76 to 2.16 Å."]}, "run_times": {"this_property": ["Our DFT code, HSE06 single point (32 atoms, 3×3×3 k-mesh): 70 s on 16 vCPUs (AMD EPYC).", "Our DFT code, r²SCAN single point with band energies (32 atoms, 54 k-points, bands at 4 k-points): 9 s on 16 vCPUs (AMD EPYC).", "Our DFT code, r²SCAN DFPT Γ-point phonons, permittivity and Born charges with their ground state (32 atoms, 36 k-points, further k-points of its own for the field's response): 3.5 min on 16 vCPUs (AMD EPYC).", "Our DFT code, r²SCAN DFPT Γ-point phonons with their ground state (32 atoms, 128 k-points): 3.9 min on 16 vCPUs (AMD EPYC).", "pydefect, finite-size charge corrections, 11 runs: 2 to 4 s each on 4 vCPUs, summing to 26 s.", "Its runs, timed or not, include those on the perfect crystal, and the semilocal search for the defect's structures."]}}